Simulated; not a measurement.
{"fragment": "cyclo[CH2CH2CH2CH2CH2CH]", "formula": "C6H11", "face": "Rh(111)", "about": "Part of a network of reactions for the thermal atomic layer deposition of Rh on itself. The slab was cut from the crystal at rev-vdW-DF2's lattice (a = 3.811 Å), and is 6.6 Å thick, with its lowest 50% of atoms held. In rev-vdW-DF2's tests of this slab with Cl, CO and an adatom, a finer k-mesh than the energies' moved an energy of adsorption by up to 0.01 eV (0.6%), a wider cell (where the site was the same) by 0.04 eV (2.1%), and more held layers by 0.06 eV (3.0%), where the percentages are of those energies' mean size. The clean slab has no moment in rev-vdW-DF2, but r²SCAN+rVV10 has a magnetic state that is 3 meV an atom lower, which isn't used.", "method": "Plane-wave PAW DFT. rev-vdW-DF2 made the structures and vibrations, from starts that learned potentials proposed, and r²SCAN+rVV10, optB88-vdW and RPBE are single points on those structures. optB88-vdW is close kin to rev-vdW-DF2, so their agreement shows little, and RPBE has no dispersion, so it binds large fragments too weakly. A star marks what is adsorbed. Each fragment is alone in its cell on a clean face, where a film that grows is crowded and rough. Energies are electronic, with no zero-point energy unless they say so. The slab is Rh64, with its lowest 32 atoms held, in a cell of 1.01 nm² by 25 Å, with a dipole correction. Its k-mesh is 2×2 shifted for structures and 3×3 shifted for energies, which are extrapolated from a Gaussian smearing of 0.2 eV. Each energy had a search for lower electronic states. rev-vdW-DF2's also tested for a magnet, and the other methods have spin only where it found one. Free molecules and solids were relaxed in rev-vdW-DF2 too, in cells and meshes of their own, and each method has one cutoff for them and the slab. Atoms count as bonded within 1.22 times the sum of their covalent radii plus 0.1 Å, and hollows of different stacking aren't told apart. Wavenumbers are with the slab held still, so by the reduced mass the stretch of a bond to one of its atoms is too low, by up to about half where that atom is much the lighter.", "search": "The learned potential PET-MAD relaxed 112 starts, which were made by docking it at random sites. It then tried 96 changes to the lowest. Another learned potential relaxed 144 more starts. DFT relaxed 4 of the proposed structures.", "known_errors": ["Against 9 binding energies of H, O and small molecules on Ru, Rh and Ir, derived from measurements, the mean absolute error was 0.33 eV (29% of the mean size) in rev-vdW-DF2, 0.49 (43%) in r²SCAN+rVV10, 0.33 (29%) in optB88-vdW and 0.29 (25%) in RPBE. In rev-vdW-DF2, all of them were too strong. RPBE's error is mostly that of NH₃ and two alkanes, which it binds too weakly or not at all. In rev-vdW-DF2, 7 differences between them of over 0.2 eV (0.61 on average) were 25% off, and 100% had the right sign. So rev-vdW-DF2 missed our pass mark (0.2 eV and 25%, with differences under 50% off and 85% right in sign). Trends between faces are barely tested. No measured case had a halogen, a precursor or a large ligand, or was on Mo or a compound.", "A random 75 early fragments were searched again, about three times as hard and from another seed. In rev-vdW-DF2 that found a state over 0.1 eV lower (3% of a mean formation energy) in 6 of them, by at most 0.8 eV. The larger ones among them had had about 50 to 65 starts on PET-MAD, where later ones have 112."], "first_starts_that_became_something_else_on_PET-MAD": {"cyclo[CH2CH2CH2CH2CHCH]* + H*": 4}, "formation_energy_eV": {"reaction": "6 CH4(g) → cyclo[CH2CH2CH2CH2CH2CH]* + 6.5 H2(g)", "rev-vdW-DF2": 3.64, "r²SCAN+rVV10": 3.97, "optB88-vdW": 3.59, "RPBE": 5.9, "range": "2.31 eV, 54% of their mean size (0.38 eV without RPBE)", "signs": "agree"}, "in_rev-vdW-DF2": {"bonded": "C to 1 Rh", "bonds_to_the_slab_Å": {"C1–Rh(s)": [2.12]}, "own_bonds_Å": {"C1–C3": 1.53, "C3–C6": 1.52, "C6–C9": 1.53, "C9–C12": 1.53, "C1–C15": 1.53, "C12–C15": 1.52}, "bader_charge_e": -0.03, "bader_charges_e": {"C1": -0.1, "C3": 0.03, "C6": 0.04, "C9": 0.05, "C12": 0.04, "C15": 0.03}, "work_function_eV": {"clean": 5.43, "with_it": 4.55}, "d_band_centre_of_the_bonded_atoms_when_clean_eV": -1.77, "largest_move_of_a_slab_atom_Å": 0.14, "wavenumbers_cm-1": "47 61 74 128 171 200 290 332 423 426 450 572 729 779 807 844 849 864 920 998 1016 1023 1041 1075 1080 1090 1179 1207 1217 1243 1276 1291 1294 1323 1329 1361 1363 1381 1389 1426 2593 2606 2783 2790 2850 2852 2869 2902 2962 2967 2969", "poses_and_their_eV_above_it_on_the_structures_mesh": [["C to 1 Rh", 0.0], ["C to 1 Rh", 0.08], ["C to 2 Rh; H to 1 Rh", 0.1]], "structure_Å": "C1 0.00 0.00 2.26; H2 0.95 0.56 2.32; C3 -1.10 0.82 2.93; H4 -1.28 1.77 2.38; H5 -0.73 1.12 3.93; C6 -2.41 0.06 3.11; H7 -3.15 0.68 3.63; H8 -2.87 -0.14 2.10; C9 -2.21 -1.29 3.80; H10 -3.16 -1.84 3.85; H11 -1.90 -1.10 4.85; C12 -1.14 -2.12 3.11; H13 -0.97 -3.08 3.63; H14 -1.54 -2.43 2.10; C15 0.17 -1.36 2.93; H16 0.91 -1.98 2.38; H17 0.62 -1.19 3.93; Rh(s) -0.18 -0.12 0.14"}, "run_times": ["a search for a fragment's poses with the learned potential PET-MAD (81 atoms): 660 s on 16 vCPUs (AMD EPYC).", "relaxations with a learned potential, and not DFT (81 atoms): 11 s on one shared H100.", "rev-vdW-DF2 relaxation of a slab, 5 runs (64 to 81 atoms): 27 to 294 s each on 16 vCPUs (AMD EPYC).", "rev-vdW-DF2 single point on a slab, with a search for lower electronic states, 3 runs (64 to 81 atoms): 18 to 379 s each on 16 vCPUs (AMD EPYC).", "r²SCAN+rVV10 single point on a slab, with a search for lower electronic states, 2 runs (64 to 81 atoms): 101 to 213 s each on 16 vCPUs (AMD EPYC).", "optB88-vdW single point on a slab, with a search for lower electronic states, 2 runs (64 to 81 atoms): 40 to 81 s each on 16 vCPUs (AMD EPYC).", "RPBE single point on a slab, with a search for lower electronic states, 2 runs (64 to 81 atoms): 29 to 60 s each on 16 vCPUs (AMD EPYC).", "rev-vdW-DF2 force constants of an adsorbate by finite differences in the DFT code, 3 runs (81 atoms): 517 to 832 s each on 16 vCPUs (AMD EPYC)."]}